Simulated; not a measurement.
{"material": "amorphous Si₅₉Al₃₃Li₈ oxide", "family": "silicate glasses and oxynitrides", "design": {"base": "Si", "second": "Al", "second_percent": 33, "third": "Li", "third_percent": 8, "fourth": null, "fourth_percent": 0, "nitrogen": 0}, "nominal_atomic_percent": {"Al": 12.15, "Li": 2.95, "O": 63.17, "Si": 21.73}, "method": "One cell of this glass, which learned potentials quenched from the melt and DFT then relaxed. One cell's values scatter about the glass's. Springs kept the hot anions from pairing. So fast a quench leaves more disorder than a real glass has, and the composition may really crystallise or unmix. VASP then calculated the cells in r²SCAN+rVV10 at one k-point, without spin. A cell counts as relaxed if no force is over 0.15 eV/Å. A learned potential proposes how the ions follow a strain or a field, and directions in which it slides are pinned. That can leave one cell's modulus a fifth too high. The moduli are Voigt's averages, an upper bound. Neighbours are counted within 1.32 times the cation's usual distance to its three nearest anions, and their means are over the cations. The mean bond length averages each kind of bond's median. The formation energy is from the elements' crystals and molecules, whose runs had their own cutoff and k-meshes, with no correction. The electrons' responses are plain r²SCAN's. The spectrum is of independent electrons on a finer mesh, with the empty bands raised by HSE06's shift. Tauc's line is fitted where α is 30,000 to 200,000 per cm, and no gap is given where it ends well below the cells' lowest transitions. The index is at 633 nm, from ε∞ in a finite field, with that spectrum's dispersion.", "check_against_measurements": {"summary": "Against measurements on dense films and bulk glasses of oxides and oxynitrides, this method's mean error, and its root-mean-square error in a change, were: density 1% low and 5% (45 cases); Young's modulus 18% low and 21% (29 cases); index 1% high and 3% (34 cases); dielectric constant κ 3% low and 37% (76 cases); Tauc gap 13% low and 23% (31 cases, and 1 with no value). Over amorphous materials of all sorts, they were 1% high and 2% for 50 bond lengths, and 1% high and 13% for 53 coordination numbers. No formation energy or thermal conductivity was compared.", "properties": {"density": {"bar": "met", "least_change_taken_as_resolved": "12%"}, "Young's modulus": {"bar": "missed, with an error in a change of 21% (23% among films), against a bar of 11% and 64% for predicting no change", "least_change_taken_as_resolved": "26%"}, "refractive index": {"bar": "missed, with an error in a change of 4.1% among films, against a bar of 3.5% and 19% for predicting no change", "least_change_taken_as_resolved": "7%"}, "dielectric constant κ": {"bar": "missed, with an error in a change of 37% (45% among films), against a bar of 15% and 90% for predicting no change", "least_change_taken_as_resolved": "57%"}, "Tauc gap": {"bar": "missed, with an error in a change of 23%, against a bar of 9% and 39% for predicting no change", "least_change_taken_as_resolved": "26%"}, "mean bond length": {"bar": "missed, with an error in a change of 2.7% among films, against a bar of 2% and 22% for predicting no change", "least_change_taken_as_resolved": "4%"}, "mean coordination number": {"bar": "missed, with an error in a change of 13% (15% among films), against a bar of 10% and 69% for predicting no change", "least_change_taken_as_resolved": "17%"}}}, "atoms_in_the_cell": {"Al": 13, "Li": 3, "O": 65, "Si": 22}, "density_g_per_cm3": 2.466, "youngs_modulus_gpa": 77.319, "mean_coordination": 4.026, "mean_bond_length_angstrom": 1.698, "formation_energy_ev_per_atom": -3.015, "static_dielectric_constant": 5.148, "refractive_index": 1.53, "tauc_gap_ev": 6.819, "bulk_modulus_gpa": 49.807, "shear_modulus_gpa": 31.145, "electronic_dielectric_constant": 2.313, "hse06_gap_between_levels_at_gamma_ev": 6.121, "failures": [], "structure_from_the_learned_potential": {"cubic_cell_side_angstrom": 11.121, "positions_angstrom": {"Al": [[3.936, 3.934, 3.37], [8.163, 10.802, 0.205], [9.934, 4.292, 5.865], [0.071, 6.117, 1.898], [0.377, 10.774, 6.076], [8.493, 4.485, 1.284], [8.135, 10.116, 6.735], [2.016, 1.626, 6.942], [0.872, 9.679, 9.053], [8.529, 7.725, 1.802], [0.105, 3.814, 11.12], [3.622, 10.774, 5.23], [6.166, 10.446, 1.583]], "Li": [[6.911, 9.16, 9.437], [7.345, 4.365, 3.959], [1.999, 4.367, 8.77]], "O": [[9.993, 4.832, 7.48], [5.488, 3.447, 4.027], [2.42, 8.918, 8.928], [4.738, 9.665, 6.361], [9.705, 1.982, 8.416], [10.302, 4.697, 1.214], [2.3, 0.912, 0.883], [6.06, 5.744, 10.082], [4.107, 6.363, 8.422], [2.618, 2.776, 5.842], [4.966, 3.062, 8.578], [9.43, 0.812, 3.158], [10.812, 2.208, 10.784], [6.611, 10.089, 11.04], [10.193, 7.541, 5.783], [1.737, 3.516, 0.882], [0.212, 9.38, 7.298], [10.876, 6.378, 3.558], [10.76, 7.133, 8.408], [2.223, 11.091, 6.24], [2.518, 2.215, 8.538], [8.565, 7.767, 3.701], [4.31, 1.38, 10.476], [0.309, 1.431, 6.563], [7.821, 3.92, 10.898], [3.508, 10.006, 10.978], [10.379, 7.614, 1.402], [4.143, 7.525, 10.666], [4.7, 0.163, 1.758], [4.39, 0.529, 7.996], [3.637, 9.282, 4.281], [9.471, 0.093, 6.504], [8.76, 8.739, 7.62], [8.896, 9.277, 0.842], [4.011, 4.812, 1.861], [3.092, 2.487, 2.892], [8.188, 3.194, 2.483], [11.089, 10.278, 1.799], [8.867, 5.368, 4.903], [7.183, 4.243, 8.231], [6.296, 2.528, 6.329], [0.615, 1.626, 2.644], [7.598, 9.794, 5.129], [2.435, 5.103, 6.942], [0.245, 10.632, 4.363], [3.365, 5.024, 10.488], [5.14, 4.858, 6.614], [5.951, 7.842, 4.68], [5.018, 9.194, 8.917], [8.757, 5.89, 9.55], [0.125, 9.083, 10.5], [4.669, 0.954, 4.933], [0.54, 0.27, 9.082], [1.651, 6.033, 1.22], [2.918, 4.902, 4.392], [0.448, 4.262, 5.316], [9.196, 2.72, 5.865], [6.858, 9.111, 2.552], [9.275, 0.178, 10.196], [7.498, 0.647, 1.577], [7.986, 6.11, 1.677], [7.071, 1.401, 4.055], [0.23, 4.874, 9.726], [6.829, 10.574, 7.788], [3.84, 7.141, 5.979]], "Si": [[3.888, 5.841, 6.924], [2.017, 4.237, 5.534], [3.701, 8.877, 9.867], [4.027, 1.811, 8.955], [10.568, 9.135, 0.786], [10.21, 8.143, 7.278], [10.421, 1.156, 9.643], [2.763, 4.935, 0.906], [5.805, 2.066, 4.824], [7.442, 4.909, 9.701], [1.95, 2.106, 1.893], [9.666, 6.717, 4.505], [9.822, 1.653, 6.849], [8.078, 1.608, 2.816], [10.211, 5.636, 8.809], [10.933, 0.252, 3.015], [7.198, 8.699, 4.087], [5.262, 10.321, 7.78], [5.921, 3.66, 7.41], [3.745, 0.339, 0.485], [4.493, 6.109, 9.958], [4.528, 8.373, 5.253]]}}, "structure_relaxed_by_dft": {"cubic_cell_side_angstrom": 11.097, "positions_angstrom": {"Al": [[3.94, 3.932, 3.364], [8.135, 10.777, 0.186], [9.913, 4.277, 5.842], [0.069, 6.109, 1.889], [0.371, 10.756, 6.075], [8.473, 4.472, 1.282], [8.119, 10.102, 6.718], [2.017, 1.624, 6.942], [0.881, 9.658, 9.028], [8.482, 7.721, 1.787], [0.106, 3.799, 0.009], [3.597, 10.755, 5.214], [6.15, 10.407, 1.57]], "Li": [[6.928, 9.13, 9.386], [7.334, 4.362, 3.961], [2.007, 4.351, 8.77]], "O": [[9.988, 4.813, 7.458], [5.487, 3.447, 4.025], [2.418, 8.876, 8.89], [4.722, 9.656, 6.339], [9.684, 1.991, 8.398], [10.279, 4.686, 1.217], [2.283, 0.903, 0.894], [6.058, 5.723, 10.075], [4.119, 6.352, 8.408], [2.628, 2.77, 5.841], [4.955, 3.07, 8.571], [9.401, 0.796, 3.152], [10.789, 2.192, 10.775], [6.59, 10.049, 11.004], [10.158, 7.539, 5.772], [1.736, 3.509, 0.885], [0.207, 9.364, 7.291], [10.86, 6.368, 3.55], [10.745, 7.115, 8.393], [2.214, 11.064, 6.245], [2.502, 2.228, 8.542], [8.545, 7.74, 3.686], [4.304, 1.41, 10.487], [0.314, 1.447, 6.547], [7.816, 3.888, 10.871], [3.496, 10.002, 10.922], [10.345, 7.597, 1.396], [4.138, 7.508, 10.655], [4.68, 0.138, 1.768], [4.365, 0.531, 8.006], [3.623, 9.276, 4.253], [9.467, 0.089, 6.497], [8.731, 8.724, 7.616], [8.874, 9.265, 0.833], [4.017, 4.804, 1.854], [3.09, 2.489, 2.891], [8.172, 3.18, 2.476], [11.065, 10.261, 1.794], [8.845, 5.359, 4.896], [7.176, 4.24, 8.206], [6.282, 2.511, 6.326], [0.604, 1.637, 2.652], [7.59, 9.767, 5.114], [2.422, 5.096, 6.935], [0.255, 10.608, 4.36], [3.358, 5.003, 10.459], [5.124, 4.848, 6.59], [5.93, 7.818, 4.666], [5.019, 9.164, 8.886], [8.748, 5.876, 9.531], [0.131, 9.064, 10.472], [4.647, 0.956, 4.927], [0.55, 0.274, 9.053], [1.65, 6.026, 1.214], [2.926, 4.899, 4.388], [0.45, 4.243, 5.291], [9.165, 2.711, 5.838], [6.855, 9.071, 2.531], [9.25, 0.167, 10.152], [7.472, 0.639, 1.564], [7.953, 6.098, 1.653], [7.049, 1.382, 4.048], [0.233, 4.854, 9.712], [6.813, 10.576, 7.756], [3.817, 7.141, 5.974]], "Si": [[3.875, 5.837, 6.91], [2.019, 4.228, 5.526], [3.7, 8.85, 9.835], [4.015, 1.824, 8.96], [10.546, 9.116, 0.781], [10.186, 8.128, 7.272], [10.401, 1.153, 9.619], [2.763, 4.927, 0.905], [5.79, 2.059, 4.82], [7.435, 4.891, 9.683], [1.941, 2.107, 1.896], [9.647, 6.706, 4.494], [9.805, 1.658, 6.83], [8.054, 1.595, 2.808], [10.2, 5.617, 8.79], [10.91, 0.252, 3.015], [7.183, 8.669, 4.076], [5.246, 10.307, 7.761], [5.907, 3.658, 7.394], [3.732, 0.341, 0.493], [4.492, 6.092, 9.945], [4.505, 8.36, 5.231]]}}, "run_times": ["melt and quench on the learned potential PET-MAD-S 1.6 (with VASP's single points, to correct its pressure), 6 runs (98 to 103 atoms): 2,687 to 7,075 s each on 4 vCPUs (AMD EPYC, Intel Xeon).", "r²SCAN+rVV10 relaxation in VASP, 6 runs (98 to 103 atoms): 231 to 521 s each on 16 vCPUs (AMD EPYC, Intel Xeon).", "r²SCAN response to a field in VASP, 4 runs (98 to 103 atoms): 579 to 1,379 s each on 16 vCPUs (AMD EPYC, Intel Xeon).", "r²SCAN response to a field in VASP (again, by damped steps, as the Born charges had missed their sum rule), 3 runs (98 to 103 atoms): 840 to 1,505 s each on 16 vCPUs (AMD EPYC, Intel Xeon).", "r²SCAN+rVV10 force constants in VASP, 4 runs (98 to 103 atoms): 366 to 596 s each on 16 vCPUs (AMD EPYC, Intel Xeon).", "r²SCAN+rVV10 elastic constants in VASP, 6 runs (98 to 103 atoms): 586 to 974 s each on 16 vCPUs (AMD EPYC, Intel Xeon).", "HSE06 levels in VASP, 4 runs (98 to 103 atoms): 130 to 184 s each on 16 vCPUs (AMD EPYC, Intel Xeon).", "r²SCAN optical spectrum in VASP, 4 runs (98 to 103 atoms): 322 to 573 s each on 16 vCPUs (AMD EPYC, Intel Xeon)."]}